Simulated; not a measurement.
{"fragment": "CH2N", "formula": "CH2N", "face": "Ti₅Si₃(0001)", "about": "Part of a network of reactions for the thermal atomic layer deposition of Ti5Si3 on itself. The slab was cut from the crystal at rev-vdW-DF2's lattice (a = 7.444, c = 5.105 Å), and is 7.7 Å thick, with its lowest 53% of atoms held and Si and Ti outermost. In rev-vdW-DF2 it had the lowest surface energy of 13 endings of 3 low-index faces that aren't polar, each in its smallest cell, at chemical potentials midway between those of the film's equilibria with its two neighbouring solids. It's a magnet in rev-vdW-DF2, with up to 0.3 μB on an atom, and the learned potentials that proposed its structures take no spin. In rev-vdW-DF2's tests of this slab with Cl, CO and an adatom, a finer k-mesh than the energies' moved an energy of adsorption by up to 0.005 eV (0.2%), and more held layers by 0.08 eV (3.8%), where the percentages are of those energies' mean size. The moments lie in the slab's held underside, and the calculated crystal has none. They vary by a few μB a cell with the method and the k-mesh, at little cost in energy. r²SCAN+rVV10 would make the clean slab a stronger magnet, and 10 meV an atom lower than without spin, but that state isn't used.", "method": "Plane-wave PAW DFT. rev-vdW-DF2 made the structures and vibrations, from starts that learned potentials proposed, and r²SCAN+rVV10, optB88-vdW and RPBE are single points on those structures. optB88-vdW is close kin to rev-vdW-DF2, so their agreement shows little, and RPBE has no dispersion, so it binds large fragments too weakly. A star marks what is adsorbed. Each fragment is alone in its cell on a clean face, where a film that grows is crowded and rough. Energies are electronic, with no zero-point energy unless they say so. The slab is Ti54Si36, with its lowest 48 atoms held, in a cell of 1.44 nm² by 22.5 Å, with a dipole correction. Its k-mesh is 2×2 shifted for structures and 3×3 shifted for energies, which are extrapolated from a Gaussian smearing of 0.2 eV. Each energy had a search for lower electronic states. rev-vdW-DF2's also tested for a magnet, and the other methods have spin only where it found one. Free molecules and solids were relaxed in rev-vdW-DF2 too, in cells and meshes of their own, and each method has one cutoff for them and the slab. Atoms count as bonded within 1.22 times the sum of their covalent radii plus 0.1 Å, and hollows of different stacking aren't told apart. Wavenumbers are with the slab held still, so by the reduced mass the stretch of a bond to one of its atoms is too low, by up to about half where that atom is much the lighter.", "search": "The learned potential PET-MAD relaxed 40 starts, which were made by docking it at random sites. It then tried 16 changes to the lowest. Another learned potential relaxed 96 more starts. DFT relaxed 3 of the proposed structures.", "known_errors": ["Against 9 binding energies of H, O and small molecules on Ru, Rh and Ir, derived from measurements, the mean absolute error was 0.33 eV (29% of the mean size) in rev-vdW-DF2, 0.49 (43%) in r²SCAN+rVV10, 0.33 (29%) in optB88-vdW and 0.29 (25%) in RPBE. In rev-vdW-DF2, all of them were too strong. RPBE's error is mostly that of NH₃ and two alkanes, which it binds too weakly or not at all. In rev-vdW-DF2, 7 differences between them of over 0.2 eV (0.61 on average) were 25% off, and 100% had the right sign. So rev-vdW-DF2 missed our pass mark (0.2 eV and 25%, with differences under 50% off and 85% right in sign). Trends between faces are barely tested. No measured case had a halogen, a precursor or a large ligand, or was on Mo or a compound.", "A random 75 early fragments were searched again, about three times as hard and from another seed. In rev-vdW-DF2 that found a state over 0.1 eV lower (3% of a mean formation energy) in 6 of them, by at most 0.8 eV. The larger ones among them had had about 50 to 65 starts on PET-MAD, where later ones have 112."], "first_starts_that_became_something_else_on_PET-MAD": {"HCN* + H*": 2}, "formation_energy_eV": {"reaction": "CH4(g) + NH3(g) → CH2N* + 2.5 H2(g)", "rev-vdW-DF2": -0.66, "r²SCAN+rVV10": -0.53, "optB88-vdW": -0.69, "RPBE": 0.25, "range": "0.94 eV, 177% of their mean size (0.16 eV without RPBE)", "signs": "differ, but only by RPBE's"}, "in_rev-vdW-DF2": {"bonded": "C to 1 Ti; N to 3 Ti", "bonds_to_the_slab_Å": {"C1–Ti(s)": [2.22], "N4–Ti(s)": [1.99, 2.0, 2.12]}, "own_bonds_Å": {"C1–H2": 1.1, "C1–H3": 1.1, "C1–N4": 1.39}, "bader_charge_e": "not given, as its basins were doubtful", "work_function_eV": {"clean": 4.54, "with_it": 4.5}, "d_band_centre_of_the_bonded_atoms_when_clean_eV": 0.95, "moment_of_the_cell_μB": {"clean": 2.07, "with_it": 2.17}, "largest_move_of_a_slab_atom_Å": 0.25, "wavenumbers_cm-1": "147 250 332 365 425 556 767 1090 1155 1429 2955 3033", "poses_and_their_eV_above_it_on_the_structures_mesh": [["C to 1 Ti; N to 3 Ti", 0.0], ["C to 2 Ti; H to 1 Ti; N to 3 Ti", 0.02]], "structure_Å": "C1 0.00 0.00 1.95; H2 -0.93 -0.13 2.52; H3 0.92 -0.13 2.53; N4 0.00 0.94 0.92; Ti(s) 0.00 -0.93 -0.06; Ti(s) -1.49 1.71 -0.15; Ti(s) 1.50 1.71 -0.15"}, "doubts": ["Some of these results are doubtful; see the notes after them."], "notes_on_the_results": {"doubts": ["It has no spin in r²SCAN+rVV10, which would make the slab a stronger magnet. Its energy includes rev-vdW-DF2's change with spin less the clean slab's, of -0.01 eV.", "It had the program's warning on its electronic state: unconfirmed state."]}, "run_times": ["a search for a fragment's poses with the learned potential PET-MAD (94 atoms): 308 s on 16 vCPUs (Intel Xeon).", "relaxations with a learned potential, and not DFT (94 atoms): 12 s on one shared H100.", "rev-vdW-DF2 relaxation of a slab, 4 runs (90 to 94 atoms): 360 to 995 s each on 16 vCPUs (AMD EPYC).", "rev-vdW-DF2 single point on a slab, with a search for lower electronic states, 6 runs (90 to 94 atoms): 75 to 3,143 s each on 16 vCPUs (AMD EPYC, Intel Xeon).", "r²SCAN+rVV10 single point on a slab, with a search for lower electronic states, 2 runs (90 to 94 atoms): 187 to 917 s each on 16 vCPUs (AMD EPYC, Intel Xeon).", "optB88-vdW single point on a slab, with a search for lower electronic states, 2 runs (90 to 94 atoms): 866 to 1,603 s each on 16 vCPUs (Intel Xeon).", "RPBE single point on a slab, with a search for lower electronic states, 2 runs (90 to 94 atoms): 799 to 1,010 s each on 16 vCPUs (AMD EPYC, Intel Xeon).", "rev-vdW-DF2 force constants of an adsorbate by finite differences in the DFT code (94 atoms): 1,044 s on 16 vCPUs (AMD EPYC)."]}